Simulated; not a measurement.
{"material": "amorphous Al₆₉Ge₁₄Si₉B₈ oxide", "nominal_atomic_percent": {"Al": 26.39, "B": 3.06, "Ge": 5.35, "O": 61.76, "Si": 3.44}, "how_its_cells_were_made": "The learned potential PET-MAD-S 1.6 cooled 6 melts of about 102 atoms (starting temperature 3300 to 3700 K) at 90 to 100 K/ps, with its pressure corrected to DFT's, to 45% of their starting temperature, and then to 300 K in a few ps. VASP, in r²SCAN+rVV10 without spin, then relaxed each glass's atoms and volume at 0 K. Springs kept the hot anions from pairing. So fast a quench leaves more disorder than a real glass has, and the composition may really crystallise or unmix.", "cells": 6, "density": {"method": "The volume that VASP's r²SCAN+rVV10 gave after the learned potential's quench.", "known_error": "It was 4% from the measured density (root mean square) in 45 oxide glasses and dense films.", "g_per_cm3": 3.26}, "thermal_conductivity": {"method": "Calculated by the harmonic theory of Allen and Feldman, in r²SCAN+rVV10 without spin, by our plane-wave PAW DFT code. That relaxed each cell's atoms again at its volume, to 0.003 eV/Å, and found its force constants by perturbation theory, at 500 eV and Γ. They were interpolated to 4×4×4 wavevectors, with the long-ranged forces of the Born charges. A mode's diffusivity sums its couplings to the others by the heat flux, and we gave that sum's delta function a Gaussian's standard deviation of 1.5 meV, which is four spacings of the lower half of the modes. The modes have Bose–Einstein statistics, and the structure is frozen at every temperature. Anharmonicity, the long free paths of sound waves, any electrons' heat and a film's interfaces are left out.", "known_error": "It usually reads low, and it failed its check on films. For about 55 bulk oxide glasses at room temperature, it gave a median 0.8 of the measured value, and 0.65 to 1.1 for eight in ten. About a quarter of those were measured as diffusivities, which we multiplied by our own heat capacities. For 19 oxide and nitride films the median was 0.8 too, but that range was 0.5 to 1.6, and it predicted the changes between one laboratory's films no better than assuming none. In–Zn and In–Ga–Zn oxides read 0.45 to 0.75, and no oxide of Hf or Zr could be checked. Other temperatures are nearly unchecked, and the cold values can be much lower still, as Si₃N₄'s was at 100 K.", "numerical_tests": "In tests on three to fourteen oxide cells each, other k-points, a higher cutoff or HSE06 moved the value at 300 K by under 2%. Twice the atoms moved Al₂O₃'s by 2%, and SiO₂'s by −1 ± 8%. VASP's force constants, with our own sum, agreed within 3% in two cells.", "cautions": ["Some of these results are doubtful; see the notes after them."], "at_300_k_w_per_m_k": 1.15, "its_standard_error_over_the_cells": 0.03, "by_cell_at_300_k_w_per_m_k": {"1": 1.19, "2": 1.27, "3": 1.14, "4": 1.16, "5": 1.07, "6": 1.06}, "thermal_diffusivity_at_300_k_mm2_per_s": 0.492, "by_temperature_w_per_m_k": {"100 K": 0.478, "150 K": 0.724, "200 K": 0.911, "250 K": 1.05, "300 K": 1.15, "400 K": 1.28, "500 K": 1.35, "600 K": 1.4}, "notes_on_the_results": {"cautions": ["In cell 4, halving or doubling the Gaussian changes the value at 100 K by 12%."]}}, "minimum_thermal_conductivity": {"method": "Cahill and Pohl's formula, for comparison, with the speeds of sound from Voigt's averages of VASP's r²SCAN+rVV10 elastic constants. For those a learned potential proposed how the ions follow a strain.", "known_error": "For about 75 oxides and nitrides, the value at 300 K was a median 1.0 times the measured one, and 0.7 to 1.6 for eight in ten. Such cells' Young's moduli average about a fifth under the measured ones, so the speeds are probably a tenth low.", "longitudinal_and_transverse_speeds_km_per_s": [7.11, 3.89], "at_300_k_w_per_m_k": 1.3, "at_high_temperature_w_per_m_k": 1.6}, "thermodynamics": {"method": "Our harmonic sums over the same r²SCAN+rVV10 modes of our DFT code, at constant volume.", "known_error": "They weren't checked against measurements. They leave out anharmonicity, expansion, the glass transition and the configurational entropy.", "heat_capacity_j_per_g_k": {"100 K": 0.224, "150 K": 0.379, "200 K": 0.514, "250 K": 0.626, "300 K": 0.716, "400 K": 0.843, "500 K": 0.923, "600 K": 0.975}, "vibrational_entropy_at_300_k_j_per_k_and_mole_of_atoms": 13.7, "zero_point_energy_mev_per_atom": 93.8}, "vibrations": {"method": "Our sums over the same harmonic r²SCAN+rVV10 modes and Allen–Feldman diffusivities of our DFT code, with the cells pooled. A participation ratio is 1 where all atoms share a mode's energy equally.", "known_error": "They weren't checked against measurements. In four cells of various glasses, VASP's wavenumbers agreed within about 5 cm⁻¹ (root mean square). So small a cell describes the lowest band poorly, and overstates a localised mode's participation ratio.", "columns": ["per cent of the modes", "their mean diffusivity in mm²/s", "per cent of the conductivity at 300 K", "their mean participation ratio at Γ", "per cent of the infrared intensity at Γ, by the Born charges of every cell"], "by_wavenumber_per_cm": {"0 to 100": [3.3, 1.069, 11.3, 0.32, 0.3], "100 to 200": [11.7, 0.639, 22.9, 0.42, 1.7], "200 to 300": [14.2, 0.555, 22.5, 0.47, 4.1], "300 to 400": [13.6, 0.482, 16.7, 0.46, 8.5], "400 to 500": [11.5, 0.431, 10.9, 0.43, 11.5], "500 to 600": [10.6, 0.363, 7.2, 0.39, 12.3], "600 to 700": [9.8, 0.274, 4.1, 0.32, 14.3], "700 to 800": [8.5, 0.236, 2.4, 0.25, 15.2], "800 to 900": [6.3, 0.211, 1.3, 0.17, 10.3], "900 to 1000": [5.0, 0.15, 0.5, 0.1, 7.2], "1000 to 1100": [2.6, 0.103, 0.1, 0.07, 3.7], "1100 to 1200": [0.8, 0.095, 0.0, 0.03, 2.7], "1200 to 1300": [0.6, 0.073, 0.0, 0.03, 2.4], "1300 to 1400": [0.3, 0.046, 0.0, 0.03, 1.3], "1400 to 1500": [0.8, 0.068, 0.0, 0.02, 4.0], "1500 to 1600": [0.1, 0.046, 0.0, 0.02, 0.6]}}, "dielectric_response": {"method": "Perturbation theory in r²SCAN+rVV10 by our DFT code, on a shifted 2×2×2 mesh, with the ions' part from the harmonic modes at Γ. One soft mode can dominate that part in a cell, so these are medians over every cell.", "known_error": "These weren't themselves checked against measurements. In 356 oxide cells both constants were a median 2% above those of a method in VASP, whose static constant erred by about 25% against measured oxides. That one was 1.6 to 1.8 times too high for five of nine films with much La or Zr, and only 0.4 to 0.6 of the four highest measured constants, those of Nb₂O₅, SrTa₂O₆, LaLuO₃ and a bismuth borate.", "electronic_dielectric_constant": 2.78, "static_dielectric_constant": 7.76, "mean_born_charges_e": {"Al": 2.82, "B": 2.21, "Ge": 3.38, "O": -1.78, "Si": 3.18}}, "run_times": ["r²SCAN+rVV10 relaxation, perturbation theory with a field and Allen–Feldman sums in our DFT code, 6 runs (99 to 102 atoms): 346 to 438 s each on 16 vCPUs (AMD EPYC)."]}